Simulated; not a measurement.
{"formula": "SrMgIn2Ga2", "space_group": "P-3m1", "property": "Bader charges", "method": {"name": "r²SCAN, with Bader's analysis of the density", "program": "our DFT code", "known_error": "In our tests on over 100 crystals, our DFT code's and VASP's mean charges of an element differed by 0.01 e in the median, and by about 0.3 e at most, in perchlorates, where our DFT code's match a calculation with all the electrons."}, "notes": ["A Bader charge is not an oxidation state: in a salt it's usually smaller, and in an alloy it also counts how the atoms share the space.", "Our own script averages the atoms' charges, and gives any maximum of the density on a bond between two like atoms of a non-metal or metalloid to those atoms.", "Electrons between the atoms, as in an electride, count as an atom's unless the density has a maximum there."], "structure": {"cell": {"a": 4.816, "c": 7.285}, "sites": [["Sr", "1a", 0, 0, 0], ["Mg", "1b", 0, 0, 0.5], ["In", "2d", "1/3", "2/3", 0.2979], ["Ga", "2d", "1/3", "2/3", 0.7094]], "relaxed_in": "r²SCAN", "starting_structure": "a calculated one from the Alexandria database"}, "values": {"mean_charges_e": {"Sr": 1.34, "Mg": 1.43, "In": -0.62, "Ga": -0.77}, "mean_basin_volumes_Å3": {"Sr": 20.9, "Mg": 8.3, "In": 31.0, "Ga": 27.6}}, "ground_state": {"method": "r²SCAN", "program": "our DFT code", "energy_above_hull_meV_per_atom": 88, "magnetic_order": "none"}, "run_times": {"this_property": ["Our DFT code, r²SCAN single point with Bader charges (6 atoms, 700 k-points): 14 s on 4 vCPUs (AMD EPYC)."]}}